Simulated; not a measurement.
{"layers_of": "SiCl", "formula": "SiCl", "series": "Only the coverage changes.", "face": "Mo(111)", "about": "Part of a network of reactions for the thermal atomic layer deposition of Mo on itself. The slab was cut from the crystal at rev-vdW-DF2's lattice (a = 3.149 Å), and is 9.7 Å thick, with its lowest 50% of atoms held. In rev-vdW-DF2 its surface energy is 8% above that of the lowest face that was tried, (110). In rev-vdW-DF2's tests of this slab with Cl, CO and an adatom, a finer k-mesh than the energies' moved an energy of adsorption by up to 0.03 eV (1.5%), a wider cell (where the site was the same) by 0.010 eV (0.6%), and more held layers by 0.06 eV (3.7%), where the percentages are of those energies' mean size.", "method": "Plane-wave PAW DFT in our DFT code. rev-vdW-DF2 made the structures and vibrations, from starts that learned potentials proposed, and r²SCAN+rVV10, optB88-vdW and RPBE are single points on those structures. optB88-vdW is close kin to rev-vdW-DF2, so their agreement shows little. RPBE has no dispersion, so it binds large fragments too weakly, to the slab and to each other. A star marks what is adsorbed. Energies are electronic, with no zero-point energy unless they say so. PET-MAD ran with D3 dispersion. The slab is Mo84, with its lowest 42 atoms held, in a cell of 1.20 nm² by 27.5 Å, with a dipole correction. Its k-mesh is 2×2 shifted for structures and 3×3 shifted for energies, which are extrapolated from a Gaussian smearing of 0.2 eV. Each energy had a search for lower electronic states. rev-vdW-DF2's also tested for a magnet, and the other methods have spin only where it found one. Each layer is the lowest that was found with every copy whole and touching the slab, and with no atom of the slab over about 1.8 Å from its site. It has to repeat with the cell, so an order that doesn't fit is missed. Copies may not come within bonding distance, of about 1.25 single bonds, except by metal, Si or B atoms, or as bare P. Nothing here tests a layer against breaking up, or against a compound of the film.", "known_errors": ["Against 9 binding energies of H, O and small molecules on Ru, Rh and Ir, derived from measurements, the mean absolute error was 0.33 eV (29% of the mean size) in rev-vdW-DF2, 0.49 (43%) in r²SCAN+rVV10, 0.33 (29%) in optB88-vdW and 0.29 (25%) in RPBE. In rev-vdW-DF2, all of them were too strong. RPBE's error is mostly that of NH₃ and two alkanes, which it binds too weakly or not at all. In rev-vdW-DF2, 7 differences between them of over 0.2 eV (0.61 on average) were 25% off, and 100% had the right sign. So rev-vdW-DF2 missed our pass mark (0.2 eV and 25%, with differences under 50% off and 85% right in sign). Trends between faces are barely tested. No measured case had a halogen, a precursor or a large ligand, or was on Mo or a compound.", "Against the 7 densest layers seen in vacuum on Ru and Rh, the mean absolute error was 0.10 of a layer (17% of the mean size) in rev-vdW-DF2, 0.14 (23%) in r²SCAN+rVV10, 0.10 (17%) in optB88-vdW and 0.08 (14%) in RPBE. Ours end where one more molecule binds by under 30 kT, partly at assumed temperatures, and Cl's and Br's were 56% and 31% too dense in rev-vdW-DF2, though slow sticking may limit the measured ones. Against 2 measured falls of binding with coverage on Ru, the mean absolute error was 0.18 eV (41% of the mean size) in rev-vdW-DF2, 0.15 (34%) in r²SCAN+rVV10, 0.18 (40%) in optB88-vdW and 0.07 (16%) in RPBE. So rev-vdW-DF2 met our pass mark (20% in the layers, and 0.2 eV and 50% in the falls). No measured case was of a large ligand, or on Mo or a compound.", "For 42 random fragments and faces, a search twice as long from another seed differed by 0.010 eV a copy on average over 216 counts (4% of their mean change with coverage), and 0.24 at worst, where no atom of the slab had moved by over 0.8 Å. Where one had, it was 0.037 eV a copy on average over 69 counts (11% of their mean change with coverage), and 0.23 at worst.", "In 54 random cases with no spin in the narrower cells, VASP's r²SCAN+rVV10 gave the changes in a copy's mean energy with coverage within 0.011 eV of this program's on average (2.4% of their mean size), and 0.05 eV at worst."], "search": "At each count the learned potential PET-MAD began 80 to 112 relaxations, of ordered and random arrangements and of changes to the lowest. Another learned potential also ranked the lowest, with short anneals. DFT relaxed up to 4 of each count, and a lower one may exist.", "reaction": "SiH4(g) + HCl(g) → SiCl* + 2.5 H2(g)", "how_to_read": "A further copy's energy is the mean for those added since the row before. Structures have z from the clean slab's highest atom. Only the last listed copy vibrates, with everything else still, and it needn't be a typical one.", "clean_face_in_rev-vdW-DF2": {"sides_Å": [[11.78, 0.0], [-5.89, 10.2]], "repeats_of_its_smallest_cell": 7, "work_function_eV": 4.27, "highest_atoms_Å": "Mo 2.52 6.31 -1.44; Mo 5.88 3.40 -1.44; Mo 9.25 0.48 -1.44; Mo -1.69 4.86 -1.44; Mo 1.68 1.94 -1.44; Mo -0.85 9.23 -1.44; Mo 6.72 7.77 -1.44; Mo -0.01 6.80 -0.72; Mo 3.36 3.88 -0.72; Mo 6.73 0.97 -0.72; Mo 7.57 5.34 -0.72; Mo -0.85 2.43 -0.72; Mo -3.37 9.71 -0.72; Mo 4.20 8.26 -0.72; Mo 1.67 8.74 0.00; Mo 5.04 5.83 0.00; Mo 8.41 2.91 0.00; Mo -2.53 7.28 0.00; Mo 0.83 4.37 0.00; Mo 4.20 1.45 0.00; Mo -0.01 0.00 0.00"}, "layers": [{"copies": 1, "per_nm²": 0.8, "each_further_copy_eV": {"rev-vdW-DF2": -2.71, "r²SCAN+rVV10": -2.91, "optB88-vdW": -2.59, "RPBE": -2.29, "range": "0.62 eV, 24% of their mean size (0.32 eV without RPBE)", "signs": "agree"}, "in_rev-vdW-DF2": {"copies_by_their_bonds": {"Si to 7 Mo": 1}, "bonds_to_the_slab_Å": {"Si–Mo": "2.56 to 2.98"}, "mean_bader_charge_e": -0.56, "work_function_eV": 4.71, "largest_move_of_a_slab_atom_Å": 0.23, "the_last_copy's_wavenumbers_cm-1": "29 36 149 152 166 455", "structure_Å": "Si 9.26 0.48 0.89; Cl 9.18 0.47 3.03"}}, {"copies": 7, "per_nm²": 5.8, "each_further_copy_eV": {"rev-vdW-DF2": -3.17, "r²SCAN+rVV10": -3.34, "optB88-vdW": -3.02, "RPBE": -2.41, "range": "0.93 eV, 31% of their mean size (0.32 eV without RPBE)", "signs": "agree"}, "mean_of_all_copies_eV": {"rev-vdW-DF2": -3.11, "r²SCAN+rVV10": -3.28, "optB88-vdW": -2.96, "RPBE": -2.4}, "in_rev-vdW-DF2": {"copies_by_their_bonds": {"Cl to 1 Mo; Si to 7 Mo": 7}, "bonds_to_the_slab_Å": {"Cl–Mo": "2.58 to 2.63", "Si–Mo": "2.51 to 3.05"}, "to_the_nearest_other_copy_Å": "3.60 to 3.64", "mean_bader_charge_e": -0.51, "work_function_eV": 5.26, "largest_move_of_a_slab_atom_Å": 0.27, "the_last_copy's_wavenumbers_cm-1": "89 112 179 206 237 352", "structure_Å": "Si -0.78 9.30 0.88; Cl -1.78 8.16 2.54; Si 6.71 7.75 0.89; Cl 6.31 9.23 2.56; Si 5.90 3.38 0.88; Cl 5.33 4.75 2.58; Si 9.27 0.51 0.89; Cl 8.77 1.95 2.60; Si 1.63 2.01 0.88; Cl 3.11 1.61 2.55; Si -1.75 4.91 0.88; Cl -0.30 4.61 2.55; Si 2.55 6.30 0.89; Cl 2.00 7.71 2.57"}}, {"copies": 8, "per_nm²": 6.7, "each_further_copy_eV": {"rev-vdW-DF2": -1.71, "r²SCAN+rVV10": -1.82, "optB88-vdW": -1.56, "RPBE": -0.99, "range": "0.83 eV, 55% of their mean size (0.26 eV without RPBE)", "signs": "agree"}, "mean_of_all_copies_eV": {"rev-vdW-DF2": -2.93, "r²SCAN+rVV10": -3.09, "optB88-vdW": -2.78, "RPBE": -2.22}, "in_rev-vdW-DF2": {"copies_by_their_bonds": {"Cl to 1 Mo; Si to 7 Mo": 6, "Cl to 1 Mo; Si to 6 Mo": 1, "Si to 3 Mo": 1}, "bonds_to_the_slab_Å": {"Cl–Mo": "2.59 to 2.63", "Si–Mo": "2.51 to 3.05"}, "to_the_nearest_other_copy_Å": "2.31 to 3.57", "contacts_of_bonding_length_between_copies": {"Si–Si": 1}, "mean_bader_charge_e": -0.45, "work_function_eV": 5.27, "largest_move_of_a_slab_atom_Å": 0.42, "the_last_copy_is_bonded": "Si to 3 Mo", "the_last_copy's_wavenumbers_cm-1": "76 105 198 219 288 555", "structure_Å": "Si -0.76 9.28 0.88; Cl -1.73 8.23 2.56; Si 6.69 7.74 0.91; Cl 6.27 9.22 2.57; Si 5.86 3.31 0.88; Cl 5.08 4.66 2.50; Si 9.26 0.54 0.90; Cl 8.82 1.89 2.66; Si 1.66 1.96 0.87; Cl 3.12 1.58 2.55; Si -1.38 4.87 0.94; Cl 0.02 4.52 2.65; Si 2.55 6.33 0.87; Cl 2.02 7.73 2.56; Si -3.50 5.29 1.75; Cl -3.75 5.47 3.79"}}, {"copies": 9, "per_nm²": 7.5, "each_further_copy_eV": {"rev-vdW-DF2": -1.92, "r²SCAN+rVV10": -1.9, "optB88-vdW": -1.85, "RPBE": -1.08, "range": "0.84 eV, 50% of their mean size (0.07 eV without RPBE)", "signs": "agree"}, "mean_of_all_copies_eV": {"rev-vdW-DF2": -2.82, "r²SCAN+rVV10": -2.96, "optB88-vdW": -2.68, "RPBE": -2.09}, "in_rev-vdW-DF2": {"copies_by_their_bonds": {"Cl to 1 Mo; Si to 7 Mo": 6, "Si to 3 Mo": 3}, "bonds_to_the_slab_Å": {"Cl–Mo": "2.58 to 2.64", "Si–Mo": "2.50 to 3.10"}, "to_the_nearest_other_copy_Å": "2.43 to 3.39", "contacts_of_bonding_length_between_copies": {"Si–Si": 3}, "mean_bader_charge_e": -0.38, "work_function_eV": 5.43, "largest_move_of_a_slab_atom_Å": 0.36, "the_last_copy_is_bonded": "Si to 3 Mo", "the_last_copy's_wavenumbers_cm-1": "84 90 183 268 318 512", "structure_Å": "Si -0.46 7.96 1.71; Cl -0.37 7.16 3.63; Si 5.89 3.33 0.89; Cl 5.33 4.78 2.53; Si 9.21 0.61 0.86; Cl 10.62 0.35 2.53; Si 2.52 6.25 0.89; Cl 2.67 7.83 2.54; Si -1.57 4.90 0.87; Cl -2.58 3.84 2.53; Si 6.59 7.85 0.88; Cl 7.92 6.96 2.47; Si 1.78 1.89 0.88; Cl 1.17 3.24 2.54; Si 3.64 -0.56 1.66; Cl 2.84 -0.25 3.55; Si 0.07 10.39 1.69; Cl 0.63 11.03 3.59"}}, {"copies": 11, "per_nm²": 9.2, "each_further_copy_eV": {"rev-vdW-DF2": -1.2, "r²SCAN+rVV10": -1.27, "optB88-vdW": -1.1, "RPBE": -0.38, "range": "0.89 eV, 90% of their mean size (0.17 eV without RPBE)", "signs": "agree"}, "mean_of_all_copies_eV": {"rev-vdW-DF2": -2.52, "r²SCAN+rVV10": -2.65, "optB88-vdW": -2.39, "RPBE": -1.78}, "in_rev-vdW-DF2": {"copies_by_their_bonds": {"Cl to 1 Mo; Si to 7 Mo": 5, "Si to 3 Mo": 3, "Si to 7 Mo": 1, "Si to 1 Mo": 1, "Si to 2 Mo": 1}, "bonds_to_the_slab_Å": {"Cl–Mo": "2.54 to 2.61", "Si–Mo": "2.45 to 3.11"}, "to_the_nearest_other_copy_Å": "2.33 to 3.29", "contacts_of_bonding_length_between_copies": {"Si–Si": 8}, "mean_bader_charge_e": -0.29, "work_function_eV": 5.53, "largest_move_of_a_slab_atom_Å": 0.37, "the_last_copy_is_bonded": "Si to 3 Mo", "the_last_copy's_wavenumbers_cm-1": "124 171 191 313 332 515", "structure_Å": "Si 6.84 7.65 0.89; Cl 5.69 8.83 2.40; Si 5.95 3.45 0.95; Cl 6.07 3.48 3.06; Si -1.59 5.01 0.88; Cl -2.71 3.96 2.44; Si -1.48 7.16 2.37; Cl -2.24 7.11 4.29; Si 2.62 6.34 0.88; Cl 4.15 6.07 2.47; Si 2.58 3.02 1.74; Cl 2.90 3.32 3.76; Si -0.79 9.12 0.89; Cl -0.66 10.70 2.45; Si 0.65 6.23 2.25; Cl 1.36 6.30 4.22; Si 0.25 2.24 1.71; Cl -0.43 2.12 3.67; Si 9.19 0.58 0.88; Cl 8.38 -0.64 2.56; Si 2.10 0.64 1.65; Cl 2.35 -0.06 3.59"}}, {"copies": 12, "per_nm²": 10.0, "each_further_copy_eV": {"rev-vdW-DF2": -1.2, "r²SCAN+rVV10": -1.14, "optB88-vdW": -1.18, "RPBE": -0.21, "range": "0.99 eV, 106% of their mean size (0.06 eV without RPBE)", "signs": "agree"}, "mean_of_all_copies_eV": {"rev-vdW-DF2": -2.41, "r²SCAN+rVV10": -2.53, "optB88-vdW": -2.29, "RPBE": -1.65}, "in_rev-vdW-DF2": {"copies_by_their_bonds": {"Si to 3 Mo": 5, "Cl to 1 Mo; Si to 7 Mo": 4, "Si to 1 Mo": 2, "Si to 7 Mo": 1}, "bonds_to_the_slab_Å": {"Cl–Mo": "2.51 to 2.56", "Si–Mo": "2.47 to 3.07"}, "to_the_nearest_other_copy_Å": "2.31 to 3.14", "contacts_of_bonding_length_between_copies": {"Si–Si": 9}, "mean_bader_charge_e": -0.24, "work_function_eV": 5.65, "largest_move_of_a_slab_atom_Å": 0.36, "the_last_copy_is_bonded": "Si to 3 Mo", "the_last_copy's_wavenumbers_cm-1": "132 149 171 220 351 494", "structure_Å": "Si 7.33 6.75 1.68; Cl 7.39 6.21 3.70; Si 2.54 6.36 0.93; Cl 4.02 5.73 2.53; Si 3.36 10.75 0.86; Cl 2.24 9.73 2.50; Si 0.21 2.15 1.66; Cl -0.42 2.07 3.64; Si -1.20 7.27 2.37; Cl -1.47 7.81 4.35; Si -0.81 9.17 0.86; Cl -0.87 10.69 2.46; Si 2.54 2.88 1.73; Cl 2.95 2.97 3.76; Si 0.63 5.86 2.36; Cl 1.19 5.63 4.34; Si 5.96 3.37 0.92; Cl 6.11 3.30 3.01; Si -1.56 4.98 0.88; Cl -2.65 3.85 2.39; Si 1.96 0.47 1.60; Cl 2.12 -0.29 3.51; Si 5.59 8.32 1.63; Cl 4.94 8.57 3.59"}}, {"copies": 13, "per_nm²": 10.8, "each_further_copy_eV": {"rev-vdW-DF2": -0.86, "r²SCAN+rVV10": -1.0, "optB88-vdW": -0.72, "RPBE": 0.04, "range": "1.04 eV, 159% of their mean size (0.28 eV without RPBE)", "signs": "differ, but only by RPBE's"}, "mean_of_all_copies_eV": {"rev-vdW-DF2": -2.29, "r²SCAN+rVV10": -2.41, "optB88-vdW": -2.17, "RPBE": -1.52}, "in_rev-vdW-DF2": {"copies_by_their_bonds": {"Si to 3 Mo": 5, "Cl to 1 Mo; Si to 7 Mo": 4, "Si to 1 Mo": 3, "Si to 7 Mo": 1}, "bonds_to_the_slab_Å": {"Cl–Mo": "2.54 to 2.74", "Si–Mo": "2.45 to 3.15"}, "to_the_nearest_other_copy_Å": "2.33 to 3.11", "contacts_of_bonding_length_between_copies": {"Si–Si": 13}, "mean_bader_charge_e": -0.21, "work_function_eV": 5.5, "largest_move_of_a_slab_atom_Å": 0.38, "the_last_copy_is_bonded": "Si to 1 Mo", "the_last_copy's_wavenumbers_cm-1": "94 130 177 226 290 541", "structure_Å": "Si -0.70 9.10 0.92; Cl -0.84 10.69 2.48; Si 7.28 6.79 1.68; Cl 7.14 6.28 3.71; Si -1.48 5.11 0.95; Cl -2.61 4.11 2.48; Si 1.97 0.45 1.58; Cl 2.11 -0.31 3.50; Si 5.56 8.36 1.58; Cl 4.72 8.73 3.46; Si 2.42 6.36 0.92; Cl 3.90 5.82 2.53; Si 9.29 0.21 0.84; Cl 8.43 1.25 2.49; Si 5.87 3.45 0.93; Cl 6.05 3.38 3.01; Si 2.55 2.86 1.72; Cl 2.97 2.98 3.75; Si 0.21 2.13 1.65; Cl -0.38 2.07 3.64; Si -1.35 7.23 2.45; Cl -1.74 7.53 4.44; Si 0.52 5.63 2.50; Cl 0.70 5.17 4.50; Si 1.15 8.00 2.36; Cl 1.48 8.70 4.26"}}, {"copies": 14, "per_nm²": 11.6, "each_further_copy_eV": {"rev-vdW-DF2": 0.66, "r²SCAN+rVV10": 0.9, "optB88-vdW": 0.79, "RPBE": 1.5, "range": "0.84 eV, 87% of their mean size (0.24 eV without RPBE)", "signs": "agree"}, "mean_of_all_copies_eV": {"rev-vdW-DF2": -2.08, "r²SCAN+rVV10": -2.17, "optB88-vdW": -1.96, "RPBE": -1.31}, "in_rev-vdW-DF2": {"copies_by_their_bonds": {"Si to 1 Mo": 4, "Si to 3 Mo": 4, "Cl to 1 Mo; Si to 7 Mo": 3, "Si to 7 Mo": 2, "Si to 4 Mo": 1}, "bonds_to_the_slab_Å": {"Cl–Mo": "2.50 to 2.57", "Si–Mo": "2.42 to 3.14"}, "to_the_nearest_other_copy_Å": "2.14 to 3.02", "contacts_of_bonding_length_between_copies": {"Si–Si": 13, "Cl–Si": 3}, "mean_bader_charge_e": -0.19, "work_function_eV": 5.47, "largest_move_of_a_slab_atom_Å": 0.54, "the_last_copy_is_bonded": "Si to 1 Mo", "the_last_copy's_wavenumbers_cm-1": "115 156 172 283 336 446", "structure_Å": "Si 1.14 7.99 2.38; Cl 1.27 8.63 4.34; Si -0.74 9.05 0.93; Cl -0.77 10.66 2.45; Si 7.33 6.58 1.71; Cl 7.10 6.15 3.74; Si -1.49 5.02 0.89; Cl -2.65 3.91 2.37; Si 2.04 0.51 1.60; Cl 2.27 -0.35 3.47; Si 2.45 6.39 0.90; Cl 3.95 5.57 2.43; Si 5.69 8.12 1.37; Cl 4.40 8.19 3.34; Si 9.02 0.49 0.87; Cl 8.83 0.94 3.53; Si 5.95 3.35 0.89; Cl 6.16 3.24 2.98; Si 2.67 2.90 1.73; Cl 3.08 2.90 3.78; Si 0.34 2.31 1.62; Cl -0.19 2.55 3.65; Si 0.56 5.63 2.50; Cl 1.01 5.30 4.49; Si -1.36 7.10 2.46; Cl -1.80 7.34 4.46; Si -0.99 0.14 3.22; Cl -0.38 0.01 5.25"}}], "denser_layers": "The search stopped once further copies bound over 3.5 eV more weakly than a lone one on PET-MAD. The last rows may lie past any real saturation.", "lower_structures": ["In rev-vdW-DF2, with 11 in the cell, a start in which a copy broke up ended 0.18 eV a cell lower, so that layer is at best metastable.", "In rev-vdW-DF2, with 14 in the cell, a start in which a copy broke up ended 0.76 eV a cell lower, so that layer is at best metastable."], "whether_the_methods_agree_on_further_copies": {"margin_eV": 0.05, "on_each_member's_sign": {"agree": 7, "disagree": 0, "too_close_to_tell": 1}, "on_each_pair's_order": {"agree": 27, "disagree": 1}}, "notes_on_the_results": {"doubts": ["The layer of 4 has no energy. In DFT a copy broke up."]}, "run_times": ["a search for a fragment's layers with the learned potential PET-MAD (112 atoms): 3,447 s on 16 vCPUs (Intel Xeon).", "anneals by molecular dynamics, and relaxations with a learned potential, and not DFT, 9 runs (86 to 112 atoms): 83 to 151 s each on one shared H100.", "relaxations with a learned potential, and not DFT, 9 runs (86 to 112 atoms): 1 to 4 s each on one shared H100.", "rev-vdW-DF2 relaxation of a slab in our DFT code, 32 runs (84 to 112 atoms): 71 to 577 s each on 16 vCPUs (AMD EPYC, Intel Xeon).", "a run of our DFT code that needed more memory (86 atoms): 1,018 s on 16 vCPUs (Intel Xeon).", "rev-vdW-DF2 single point on a slab in our DFT code, with a search for lower electronic states (86 atoms): 541 s on 32 vCPUs (Intel Xeon).", "r²SCAN+rVV10 single point on a slab in our DFT code, with a search for lower electronic states, 9 runs (84 to 112 atoms): 213 to 1,020 s each on 16 vCPUs (AMD EPYC, Intel Xeon).", "optB88-vdW single point on a slab in our DFT code, with a search for lower electronic states, 9 runs (84 to 112 atoms): 70 to 224 s each on 16 vCPUs (AMD EPYC, Intel Xeon).", "RPBE single point on a slab in our DFT code, with a search for lower electronic states, 9 runs (84 to 112 atoms): 60 to 244 s each on 16 vCPUs (AMD EPYC, Intel Xeon).", "rev-vdW-DF2 single point on a slab in our DFT code, with a search for lower electronic states, 9 runs (84 to 112 atoms): 73 to 1,575 s each on 16 vCPUs (AMD EPYC, Intel Xeon).", "rev-vdW-DF2 force constants of an adsorbate by finite differences in our DFT code, 8 runs (86 to 112 atoms): 243 to 968 s each on 16 vCPUs (AMD EPYC, Intel Xeon)."]}